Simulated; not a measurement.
{"formula": "LaTiSbO6", "space_group": "P-31c", "property": "relaxed structure and formation energy", "method": {"name": "r²SCAN", "program": "dft", "known_error": "On oxides and halides in our tests, it missed measured formation enthalpies by 0.07 eV per atom and volumes by 1% on average. Its competing phases and elements may have used any of our builds. Put on one zero, their energies agreed within 0.13 meV per atom in nine of ten, but about one magnetic run in fifty ended in another state."}, "notes": ["A learned potential took the relaxation's first steps, and DFT finished it. No distortion of lower symmetry was looked for, except any that an order of spins or orbitals brings, so the crystal may be unstable against one.", "The values with spin–orbit coupling rest on a further run, with no atom moved. All the others leave it out.", "The hull is built from a list of measured and predicted phases of these elements, in the same method. Most of those were relaxed by a learned potential and then loosely by DFT, which in a few left the potential's cell as it was.", "In our tests the cohesive energies of 22 transition metals missed by 0.4 eV per atom on average, and a compound carries its elements' errors in proportion.", "In a wide-gap oxide of Ti, V, Nb, Ta, Mo or W, the gap in r²SCAN is typically 0 to 15% below the measured edge of absorption, by our tests."], "values": {"formation_energy_eV_per_atom": -2.842, "energy_above_hull_meV_per_atom": 8, "cohesive_energy_eV_per_atom": 5.98, "band_gap_eV": 3.57, "gap_is_direct": false, "least_direct_gap_eV": 3.66, "density_g_per_cm3": 5.48, "volume_Å3_per_atom": 13.63, "magnetic_order": "none", "formation_energy_with_spin_orbit_eV_per_atom": -2.838, "band_gap_with_spin_orbit_eV": 3.57, "least_direct_gap_with_spin_orbit_eV": 3.65, "dimensions_of_bonding": 3, "is_polar": false, "nearest_neighbours_Å": {"Ti–O": 1.97, "Sb–O": 1.98, "La–O": 2.46}, "neighbours": {"La": "6 O at 2.46 Å [LaO₆ octahedron, angles 87 to 93°]", "Ti": "6 O at 1.97 Å [TiO₆ octahedron, angles 81 to 96°]", "Sb": "6 O at 1.98 Å [SbO₆ octahedron, angles 80 to 96°]", "O": "1 Ti at 1.97 Å, 1 Sb at 1.98 Å (Ti–O–Sb 100°) and 1 La at 2.46 Å"}, "shortest_distances_of_other_pairs_Å": {"Ti–Sb": 3.02, "La–Ti": 3.98, "La–Sb": 3.98}, "lowest_mixture_of_other_formulas": [{"formula": "LaSbO4", "space_group": "P2_1/c", "share_of_atoms": 0.667, "formation_energy_eV_per_atom": -2.58, "structure_is_from": "the Materials Project"}, {"formula": "TiO2", "space_group": "I4_1/amd", "share_of_atoms": 0.333, "formation_energy_eV_per_atom": -3.326, "structure_is_from": "the Materials Project"}], "energy_above_that_mixture_meV_per_atom": -14}, "structure": {"cell": {"a": 5.226, "c": 10.372}, "sites": [["La", "2b", 0, 0, 0], ["Ti", "2c", "1/3", "2/3", 0.25], ["Sb", "2d", "2/3", "1/3", 0.25], ["O", "12i", 0.002, 0.3754, 0.1445]], "relaxed_in": "r²SCAN", "before_relaxation": {"source": "a calculated one from the Alexandria database", "space_group": "P-31c", "cell": {"a": 5.277, "c": 10.406}, "sites": [["La", "2b", 0, 0, 0], ["Ti", "2c", "1/3", "2/3", 0.25], ["Sb", "2d", "2/3", "1/3", 0.25], ["O", "12i", 0.0031, 0.3741, 0.1437]]}}, "notes_on_the_results": {"notes": ["Through its 6 O, La shares corners with 6 Ti and 6 Sb. Through its 6 O, Ti shares edges with 3 Sb, and corners with 6 La. Through its 6 O, Sb shares edges with 3 Ti, and corners with 6 La.", "The formation energy is relative to double hcp La, ω-Ti (lower in r²SCAN than its usual form), rhombohedral Sb and O₂ molecules.", "The crystal lies 8 meV per atom above another structure of this formula, one built by analogy with a form of LaTiTaO₆, in space group Pna2_1. That structure has a formation energy of −2.850 eV per atom and 12.6 Å³ per atom, and is listed with 36 atoms in its primitive cell. On its own mesh of k-points, that structure's gap is 3.3 eV in r²SCAN.", "The TiO₂ in the mixture lies 14 meV per atom below its usual form, which is in space group P4_2/mnm (COD 9001681).", "No moments survive from a start with parallel spins.", "The band gap is indirect, from a point near k = (0.42, 0, 0) to Γ. The least direct gap lies at Γ. Here k is in the reciprocal axes of the conventional cell."]}, "run_times": {"relaxation_and_ground_state": ["The learned potential PET-MAD, first guess at the structure, which DFT may not use (18 atoms): 11 s on 4 vCPUs (AMD EPYC).", "r²SCAN single point, 3 runs (18 atoms): from 7 s (32 k-points) to 12 s (196 k-points) on 4 vCPUs (AMD EPYC), summing to 30 s.", "r²SCAN relaxation (18 atoms, 48 k-points, 5 steps): 15 s on 4 vCPUs (AMD EPYC).", "r²SCAN single point with band energies, 2 runs (18 atoms, 48 k-points): 12 s (bands at 27 k-points) and 14 s (bands at 36 k-points) on 4 vCPUs (AMD EPYC).", "r²SCAN+SOC single point with band energies (18 atoms, 32 k-points, bands at 10 k-points): 11 s on 16 vCPUs (AMD EPYC).", "Together these used 8.4 vCPU-minutes."]}}